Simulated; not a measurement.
{"formula": "SbNS", "space_group": "P2_1/c", "property": "lattice thermal conductivity", "of": {"temperature_K": 300}, "method": {"name": "harmonic phonons by finite displacements in r²SCAN+rVV10", "program": "Our DFT code for the forces and phonopy 4.13 for the interpolation, with our own scripts for the force constants and sums", "known_error": "In our tests of r²SCAN, 11 of 136 crystals with a measured structure had an imaginary mode, and in 7 crystals whose lowest mode was at 20i to 73i cm⁻¹, VASP's lay within 9 cm⁻¹ of it."}, "notes": ["Wavevectors q are in the reciprocal axes of the conventional cell.", "The values leave out spin–orbit coupling.", "The remaining notes are on the crystal's structure and ground state.", "The gap in r²SCAN+rVV10 is typically 20 to 30% too narrow, by our tests."], "values": {"conductivity_W_per_m_K": null}, "structure": {"cell": {"a": 8.523, "b": 5.009, "c": 8.61, "beta": 97.03}, "sites": [["Sb", "4e", 0.0964, 0.1656, 0.4107], ["N", "4e", 0.4971, 0.1062, 0.0142], ["S", "4e", 0.1563, 0.6841, 0.7217]], "relaxed_in": "r²SCAN+rVV10", "starting_structure": "a calculated one from the Alexandria database"}, "ground_state": {"method": "r²SCAN+rVV10", "program": "our DFT code", "energy_above_hull_meV_per_atom": 90, "magnetic_order": "none"}, "notes_on_the_results": {"notes": ["No conductivity was calculated, since the Boltzmann equation needs every phonon to be real.", "There are imaginary modes at 1 of the 8 wavevectors that were calculated. The lowest calculated mode is 19i cm⁻¹ at q = (1/2, 1/2, 1/2). It has 55% of its kinetic energy on Sb, 24% on N and 22% on S. N moves furthest. So the crystal would probably distort at 0 K, unless zero-point motion prevents it. Heat can make such a structure stable, which harmonic phonons can't show."]}, "run_times": {"this_property": ["Our DFT code, r²SCAN+rVV10 single point (12 atoms, 64 k-points): 33 s on 4 vCPUs (Intel Xeon).", "Our DFT code, r²SCAN+rVV10 single point, 81 runs: from 7 s (12 atoms, 64 k-points) to 39 s (24 atoms, 32 k-points) on 16 vCPUs (Intel Xeon), summing to 30 min.", "Our DFT code, r²SCAN DFPT permittivity and Born charges with their ground state (12 atoms, 48 k-points, further k-points of its own for the field's response): 53 s on 16 vCPUs (Intel Xeon).", "phonopy, phonon spectrum and thermal properties from given force constants (12 atoms): 6 s on 4 vCPUs (Intel Xeon).", "phonopy, phonon density of states from given force constants (12 atoms): 2 s on 4 vCPUs (Intel Xeon).", "Together these used 8.3 vCPU-hours."]}}